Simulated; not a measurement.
{"series": "chain-C6* → CCCC* + C2* (chain-C6 is a chain of bare carbon atoms, C6), on the clean faces of conductors", "what_changes": "the face", "about": "These values are gathered from the members' own records, and the series may have further members that aren't given here. A pair of members is compared in the methods that have both. The methods disagree on it if two put it in opposite orders, each by more than any stated margin, and it's otherwise too close to tell if one is within that margin. Signs are counted likewise. A percentage is null where the mean size is within the margin. Agreement between methods doesn't show that they're right.", "quantities": [{"quantity": "the reaction's energy, in eV", "methods_and_checks": ["Plane-wave PAW DFT. rev-vdW-DF2 made the structures and vibrations, from starts that learned potentials proposed, and r²SCAN+rVV10, optB88-vdW and RPBE are single points on those structures. optB88-vdW is close kin to rev-vdW-DF2, so their agreement shows little, and RPBE has no dispersion, so it binds large fragments too weakly. A star marks what is adsorbed. Each fragment is alone in its cell on a clean face, where a film that grows is crowded and rough. Energies are electronic, with no zero-point energy unless they say so. Against 9 binding energies of H, O and small molecules on Ru, Rh and Ir, derived from measurements, the mean absolute error was 0.33 eV (29% of the mean size) in rev-vdW-DF2, 0.49 (43%) in r²SCAN+rVV10, 0.33 (29%) in optB88-vdW and 0.29 (25%) in RPBE. In rev-vdW-DF2, all of them were too strong. RPBE's error is mostly that of NH₃ and two alkanes, which it binds too weakly or not at all. In rev-vdW-DF2, 7 differences between them of over 0.2 eV (0.61 on average) were 25% off, and 100% had the right sign. So rev-vdW-DF2 missed our pass mark (0.2 eV and 25%, with differences under 50% off and 85% right in sign). Trends between faces are barely tested. No measured case had a halogen, a precursor or a large ligand, or was on Mo or a compound. No measured case had B, Si, P, a bare cluster or a C–C scission, and the error in an energy of formation grows with each atom."], "members": [{"member": "Al₃Sc(111)", "note": "C2* moves an atom of the slab by 0.87 Å, so it doesn't simply lie on the face as that was cut.", "rev-vdW-DF2": 0.0, "r²SCAN+rVV10": -0.05, "optB88-vdW": -0.12, "RPBE": 0.22}, {"member": "Al₃Ta(110)", "rev-vdW-DF2": 0.33, "r²SCAN+rVV10": 0.63, "optB88-vdW": 0.28, "RPBE": 0.61}, {"member": "Al₃Ti(110)", "rev-vdW-DF2": 0.32, "r²SCAN+rVV10": 0.6, "optB88-vdW": 0.26, "RPBE": 0.48}, {"member": "C54-TiSi₂(111)", "note": "chain-C6* moves an atom of the slab by 0.92 Å, so it doesn't simply lie on the face as that was cut. CCCC* moves an atom of the slab by 1.1 Å, so it doesn't simply lie on the face as that was cut.", "rev-vdW-DF2": 0.67, "r²SCAN+rVV10": 0.81, "optB88-vdW": 0.62, "RPBE": 0.7}, {"member": "CoAl(110)", "note": "C2* had the program's warning on its electronic state: unconfirmed nonmagnetic state.", "rev-vdW-DF2": 0.03, "r²SCAN+rVV10": -0.18, "optB88-vdW": 0.08, "RPBE": 0.31}, {"member": "CoSi(100)", "rev-vdW-DF2": 0.56, "r²SCAN+rVV10": 0.38, "optB88-vdW": 0.69, "RPBE": 0.77}, {"member": "CoSi₂(111)", "note": "chain-C6* moves an atom of the slab by 0.99 Å, so it doesn't simply lie on the face as that was cut. CCCC* moves an atom of the slab by 1.12 Å, so it doesn't simply lie on the face as that was cut.", "rev-vdW-DF2": 0.42, "r²SCAN+rVV10": 0.24, "optB88-vdW": 0.33, "RPBE": 0.3}, {"member": "CsCl-type RuSi(110)", "note": "CCCC* moves an atom of the slab by 1.09 Å, so it doesn't simply lie on the face as that was cut.", "rev-vdW-DF2": 0.89, "r²SCAN+rVV10": 0.88, "optB88-vdW": 0.73, "RPBE": 0.99}, {"member": "Ir(111)", "rev-vdW-DF2": 0.78, "r²SCAN+rVV10": 0.54, "optB88-vdW": 0.98, "RPBE": 0.94}, {"member": "Ir(211)", "rev-vdW-DF2": -0.86, "r²SCAN+rVV10": -0.94, "optB88-vdW": -0.79, "RPBE": -0.92}, {"member": "IrAl(110)", "rev-vdW-DF2": -0.27, "r²SCAN+rVV10": -0.6, "optB88-vdW": -0.17, "RPBE": -0.03}, {"member": "IrSi(011)", "rev-vdW-DF2": 0.62, "r²SCAN+rVV10": 0.42, "optB88-vdW": 0.66, "RPBE": 0.8}, {"member": "MnP-type RhSi(011)", "rev-vdW-DF2": 0.61, "r²SCAN+rVV10": 0.48, "optB88-vdW": 0.53, "RPBE": 0.68}, {"member": "Mo(110)", "rev-vdW-DF2": -0.87, "r²SCAN+rVV10": -0.94, "optB88-vdW": -0.94, "RPBE": -0.91}, {"member": "Mo(321)", "rev-vdW-DF2": -0.6, "r²SCAN+rVV10": -0.7, "optB88-vdW": -0.64, "RPBE": -0.64}, {"member": "Mo₃Si(110)", "rev-vdW-DF2": 0.09, "r²SCAN+rVV10": 0.02, "optB88-vdW": 0.08, "RPBE": 0.08}, {"member": "NbSi₂(10-12)", "rev-vdW-DF2": -0.01, "r²SCAN+rVV10": -0.23, "optB88-vdW": 0.01, "RPBE": -0.07}, {"member": "NiAl(110)", "rev-vdW-DF2": 0.22, "r²SCAN+rVV10": -0.03, "optB88-vdW": 0.13, "RPBE": 0.5}, {"member": "NiSi(111)", "note": "chain-C6* moves an atom of the slab by 1.08 Å, so it doesn't simply lie on the face as that was cut.", "rev-vdW-DF2": -0.39, "r²SCAN+rVV10": -0.35, "optB88-vdW": -0.3, "RPBE": -0.41}, {"member": "NiSi₂(111)", "note": "chain-C6* moves an atom of the slab by 1.27 Å, so it doesn't simply lie on the face as that was cut. CCCC* moves an atom of the slab by 1.09 Å, so it doesn't simply lie on the face as that was cut.", "rev-vdW-DF2": 1.18, "r²SCAN+rVV10": 1.03, "optB88-vdW": 1.29, "RPBE": 1.01}, {"member": "PtSi(011)", "rev-vdW-DF2": 0.92, "r²SCAN+rVV10": 0.77, "optB88-vdW": 0.94, "RPBE": 1.21}, {"member": "Rh(111)", "rev-vdW-DF2": 0.32, "r²SCAN+rVV10": 0.2, "optB88-vdW": 0.42, "RPBE": 0.35}, {"member": "Rh(211)", "rev-vdW-DF2": -0.72, "r²SCAN+rVV10": -0.84, "optB88-vdW": -0.67, "RPBE": -0.72}, {"member": "RhAl(110)", "rev-vdW-DF2": 0.27, "r²SCAN+rVV10": 0.08, "optB88-vdW": 0.4, "RPBE": 0.39}, {"member": "Ru(0001)", "rev-vdW-DF2": 0.01, "r²SCAN+rVV10": -0.05, "optB88-vdW": 0.04, "RPBE": -0.03}, {"member": "Ru(10-15)", "rev-vdW-DF2": -0.81, "r²SCAN+rVV10": -0.83, "optB88-vdW": -0.74, "RPBE": -0.79}, {"member": "RuAl(100)", "rev-vdW-DF2": 0.23, "r²SCAN+rVV10": 0.18, "optB88-vdW": 0.35, "RPBE": 0.61}, {"member": "TaSi₂(10-12)", "rev-vdW-DF2": 0.09, "r²SCAN+rVV10": 0.0, "optB88-vdW": 0.06, "RPBE": 0.03}, {"member": "tetragonal MoSi₂(112)", "rev-vdW-DF2": 1.23, "r²SCAN+rVV10": 1.29, "optB88-vdW": 1.23, "RPBE": 1.1}, {"member": "tetragonal WSi₂(112)", "rev-vdW-DF2": 1.28, "r²SCAN+rVV10": 1.31, "optB88-vdW": 1.29, "RPBE": 1.14}, {"member": "γ-TiAl(110)", "rev-vdW-DF2": 0.57, "r²SCAN+rVV10": 0.62, "optB88-vdW": 0.46, "RPBE": 0.62}, {"member": "δ-Ni₂Si(100)", "rev-vdW-DF2": 0.45, "r²SCAN+rVV10": 0.25, "optB88-vdW": 0.59, "RPBE": 0.5}, {"member": "θ-CuAl₂(001)", "rev-vdW-DF2": 0.26, "r²SCAN+rVV10": 0.27, "optB88-vdW": 0.2, "RPBE": 0.43}], "agreement": {"margin": 0.05, "all methods but RPBE": {"on_each_member's_sign": {"agree": 26, "disagree": 1, "too_close_to_tell": 6}, "on_each_pair's_order": {"agree": 445, "disagree": 39, "too_close_to_tell": 44}}, "all methods": {"on_each_member's_sign": {"agree": 25, "disagree": 2, "too_close_to_tell": 6}, "on_each_pair's_order": {"agree": 428, "disagree": 57, "too_close_to_tell": 43}}, "r²SCAN+rVV10 against rev-vdW-DF2": {"on_each_member's_sign": {"agree": 26, "disagree": 0, "too_close_to_tell": 7}, "on_each_pair's_order": {"agree": 466, "disagree": 16, "too_close_to_tell": 46}, "mean_difference": -0.0776, "mean_absolute_difference_as_percent_of_the_mean_size": 25.9, "mean_absolute_difference_in_changes_between_members_as_percent_of_their_mean_size": 23.2}, "optB88-vdW against rev-vdW-DF2": {"on_each_member's_sign": {"agree": 29, "disagree": 0, "too_close_to_tell": 4}, "on_each_pair's_order": {"agree": 472, "disagree": 9, "too_close_to_tell": 47}, "mean_difference": 0.0139, "mean_absolute_difference_as_percent_of_the_mean_size": 14.8, "mean_absolute_difference_in_changes_between_members_as_percent_of_their_mean_size": 15.5}, "RPBE against rev-vdW-DF2": {"on_each_member's_sign": {"agree": 27, "disagree": 0, "too_close_to_tell": 6}, "on_each_pair's_order": {"agree": 462, "disagree": 20, "too_close_to_tell": 46}, "mean_difference": 0.0736, "mean_absolute_difference_as_percent_of_the_mean_size": 24.9, "mean_absolute_difference_in_changes_between_members_as_percent_of_their_mean_size": 25.3}}}, {"quantity": "the barrier, as the rise from the reactants to the highest of them, the top and the products, in eV", "methods_and_checks": ["Plane-wave PAW DFT. rev-vdW-DF2 made the structures and vibrations, from starts that learned potentials proposed, and r²SCAN+rVV10, optB88-vdW and RPBE are single points on those structures. optB88-vdW is close kin to rev-vdW-DF2, so their agreement shows little, and RPBE has no dispersion, so it binds large fragments too weakly. A star marks what is adsorbed. Each fragment is alone in its cell on a clean face, where a film that grows is crowded and rough. Energies are electronic, with no zero-point energy unless they say so. Against 15 barriers of small molecules on Ru, Rh, Ir and NiAl, derived from measurements (three are those of functionals that match molecular beams, one of them RPBE), the mean absolute error was 0.41 eV (46% of the mean size) in rev-vdW-DF2, 0.50 (55%) in r²SCAN+rVV10, 0.35 (39%) in optB88-vdW and 0.16 (18%) in RPBE. On average rev-vdW-DF2 put the 7 from the gas 0.56 eV (77%) too low, the 5 splittings on the surface 0.29 eV (31%) too low and the 3 recombinations 0.28 eV (22%) too high. In rev-vdW-DF2, 29 differences between them of over 0.2 eV (0.87 on average) were 58% off, and 86% had the right sign. So rev-vdW-DF2 missed our pass mark (0.2 eV and 25%, with differences under 50% off and 85% right in sign). RPBE met it. Trends between faces are barely tested. No measured case had a halogen, a precursor or a large ligand, or was on Mo or a silicide. No measured case had B, Si, P, a bare cluster or a C–C scission, and the error in an energy of formation grows with each atom."], "members": [{"member": "Al₃Sc(111)", "note": "C2* moves an atom of the slab by 0.87 Å, so it doesn't simply lie on the face as that was cut.", "rev-vdW-DF2": 1.27, "r²SCAN+rVV10": 1.14, "optB88-vdW": 1.2, "RPBE": 1.54}, {"member": "Al₃Ta(110)", "rev-vdW-DF2": 0.98, "r²SCAN+rVV10": 1.25, "optB88-vdW": 0.93, "RPBE": 1.42}, {"member": "Al₃Ti(110)", "rev-vdW-DF2": 0.97, "r²SCAN+rVV10": 1.2, "optB88-vdW": 0.94, "RPBE": 1.21}, {"member": "C54-TiSi₂(111)", "note": "chain-C6* moves an atom of the slab by 0.92 Å, so it doesn't simply lie on the face as that was cut. CCCC* moves an atom of the slab by 1.1 Å, so it doesn't simply lie on the face as that was cut. The top moves an atom of the slab by 1.2 Å, so it doesn't simply lie on the face as that was cut.", "rev-vdW-DF2": 0.99, "r²SCAN+rVV10": 1.02, "optB88-vdW": 0.88, "RPBE": 1.15}, {"member": "CoAl(110)", "note": "C2* had the program's warning on its electronic state: unconfirmed nonmagnetic state. ", "rev-vdW-DF2": 1.34, "r²SCAN+rVV10": 1.18, "optB88-vdW": 1.48, "RPBE": 1.66}, {"member": "CoSi(100)", "rev-vdW-DF2": 0.99, "r²SCAN+rVV10": 0.86, "optB88-vdW": 1.21, "RPBE": 1.48}, {"member": "CoSi₂(111)", "note": "chain-C6* moves an atom of the slab by 0.99 Å, so it doesn't simply lie on the face as that was cut. CCCC* moves an atom of the slab by 1.12 Å, so it doesn't simply lie on the face as that was cut. The top moves an atom of the slab by 1.22 Å, so it doesn't simply lie on the face as that was cut.", "rev-vdW-DF2": 1.12, "r²SCAN+rVV10": 1.24, "optB88-vdW": 0.94, "RPBE": 1.01}, {"member": "CsCl-type RuSi(110)", "note": "CCCC* moves an atom of the slab by 1.09 Å, so it doesn't simply lie on the face as that was cut. The top moves an atom of the slab by 1.58 Å, so it doesn't simply lie on the face as that was cut. ", "rev-vdW-DF2": 1.93, "r²SCAN+rVV10": 1.87, "optB88-vdW": 1.8, "RPBE": 2.16}, {"member": "Ir(111)", "rev-vdW-DF2": 2.09, "r²SCAN+rVV10": 1.98, "optB88-vdW": 2.21, "RPBE": 2.24}, {"member": "Ir(211)", "rev-vdW-DF2": 1.25, "r²SCAN+rVV10": 1.44, "optB88-vdW": 0.99, "RPBE": 0.96}, {"member": "IrAl(110)", "rev-vdW-DF2": 1.26, "r²SCAN+rVV10": 1.15, "optB88-vdW": 1.34, "RPBE": 1.45}, {"member": "IrSi(011)", "rev-vdW-DF2": 1.72, "r²SCAN+rVV10": 1.71, "optB88-vdW": 1.88, "RPBE": 2.12}, {"member": "MnP-type RhSi(011)", "rev-vdW-DF2": 1.71, "r²SCAN+rVV10": 1.9, "optB88-vdW": 1.68, "RPBE": 1.99}, {"member": "Mo(110)", "rev-vdW-DF2": 0.64, "r²SCAN+rVV10": 0.68, "optB88-vdW": 0.62, "RPBE": 0.64}, {"member": "Mo(321)", "note": "Further bonds part past its top.", "rev-vdW-DF2": 0.48, "r²SCAN+rVV10": 0.46, "optB88-vdW": 0.49, "RPBE": 0.49}, {"member": "Mo₃Si(110)", "rev-vdW-DF2": 1.14, "r²SCAN+rVV10": 1.17, "optB88-vdW": 1.06, "RPBE": 1.03}, {"member": "NbSi₂(10-12)", "rev-vdW-DF2": 0.95, "r²SCAN+rVV10": 0.98, "optB88-vdW": 0.97, "RPBE": 0.88}, {"member": "NiAl(110)", "rev-vdW-DF2": 1.16, "r²SCAN+rVV10": 1.05, "optB88-vdW": 1.17, "RPBE": 1.53}, {"member": "NiSi(111)", "note": "chain-C6* moves an atom of the slab by 1.08 Å, so it doesn't simply lie on the face as that was cut. On a rigid slab the saddle has no imaginary mode, so its lowest one is left out of the rates. ", "rev-vdW-DF2": 1.28, "r²SCAN+rVV10": 1.41, "optB88-vdW": 1.37, "RPBE": 1.1}, {"member": "NiSi₂(111)", "note": "chain-C6* moves an atom of the slab by 1.27 Å, so it doesn't simply lie on the face as that was cut. CCCC* moves an atom of the slab by 1.09 Å, so it doesn't simply lie on the face as that was cut. The top moves an atom of the slab by 1.25 Å, so it doesn't simply lie on the face as that was cut.", "rev-vdW-DF2": 1.82, "r²SCAN+rVV10": 1.81, "optB88-vdW": 1.92, "RPBE": 1.79}, {"member": "PtSi(011)", "rev-vdW-DF2": 2.01, "r²SCAN+rVV10": 1.95, "optB88-vdW": 2.06, "RPBE": 2.39}, {"member": "Rh(111)", "rev-vdW-DF2": 1.64, "r²SCAN+rVV10": 1.66, "optB88-vdW": 1.74, "RPBE": 1.67}, {"member": "Rh(211)", "rev-vdW-DF2": 0.94, "r²SCAN+rVV10": 0.96, "optB88-vdW": 0.97, "RPBE": 0.99}, {"member": "RhAl(110)", "rev-vdW-DF2": 1.77, "r²SCAN+rVV10": 1.81, "optB88-vdW": 1.87, "RPBE": 1.87}, {"member": "Ru(0001)", "rev-vdW-DF2": 1.32, "r²SCAN+rVV10": 1.38, "optB88-vdW": 1.36, "RPBE": 1.33}, {"member": "Ru(10-15)", "rev-vdW-DF2": 0.89, "r²SCAN+rVV10": 0.96, "optB88-vdW": 0.92, "RPBE": 0.95}, {"member": "RuAl(100)", "rev-vdW-DF2": 1.33, "r²SCAN+rVV10": 1.3, "optB88-vdW": 1.58, "RPBE": 1.86}, {"member": "TaSi₂(10-12)", "rev-vdW-DF2": 1.35, "r²SCAN+rVV10": 1.39, "optB88-vdW": 1.38, "RPBE": 1.32}, {"member": "tetragonal MoSi₂(112)", "rev-vdW-DF2": 2.37, "r²SCAN+rVV10": 2.48, "optB88-vdW": 2.33, "RPBE": 2.29}, {"member": "tetragonal WSi₂(112)", "rev-vdW-DF2": 2.35, "r²SCAN+rVV10": 2.48, "optB88-vdW": 2.33, "RPBE": 2.25}, {"member": "γ-TiAl(110)", "rev-vdW-DF2": 1.02, "r²SCAN+rVV10": 1.08, "optB88-vdW": 0.98, "RPBE": 1.15}, {"member": "δ-Ni₂Si(100)", "rev-vdW-DF2": 1.44, "r²SCAN+rVV10": 1.29, "optB88-vdW": 1.6, "RPBE": 1.91}, {"member": "θ-CuAl₂(001)", "note": "The top moves an atom of the slab by 0.78 Å, so it doesn't simply lie on the face as that was cut.", "rev-vdW-DF2": 1.51, "r²SCAN+rVV10": 1.48, "optB88-vdW": 1.46, "RPBE": 1.72}], "agreement": {"margin": 0.05, "all methods but RPBE": {"on_each_member's_sign": {"agree": 33, "disagree": 0}, "on_each_pair's_order": {"agree": 409, "disagree": 50, "too_close_to_tell": 69}}, "all methods": {"on_each_member's_sign": {"agree": 33, "disagree": 0}, "on_each_pair's_order": {"agree": 375, "disagree": 90, "too_close_to_tell": 63}}, "r²SCAN+rVV10 against rev-vdW-DF2": {"on_each_member's_sign": {"agree": 33, "disagree": 0}, "on_each_pair's_order": {"agree": 441, "disagree": 21, "too_close_to_tell": 66}, "mean_difference": 0.0209, "mean_absolute_difference_as_percent_of_the_mean_size": 6.5, "mean_absolute_difference_in_changes_between_members_as_percent_of_their_mean_size": 24.4}, "optB88-vdW against rev-vdW-DF2": {"on_each_member's_sign": {"agree": 33, "disagree": 0}, "on_each_pair's_order": {"agree": 449, "disagree": 11, "too_close_to_tell": 68}, "mean_difference": 0.0191, "mean_absolute_difference_as_percent_of_the_mean_size": 6.3, "mean_absolute_difference_in_changes_between_members_as_percent_of_their_mean_size": 23.9}, "RPBE against rev-vdW-DF2": {"on_each_member's_sign": {"agree": 33, "disagree": 0}, "on_each_pair's_order": {"agree": 423, "disagree": 44, "too_close_to_tell": 61}, "mean_difference": 0.137, "mean_absolute_difference_as_percent_of_the_mean_size": 14.5, "mean_absolute_difference_in_changes_between_members_as_percent_of_their_mean_size": 47.5}}}]}